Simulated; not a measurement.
{"formula": "Y2TiSnO7", "space_group": "Imma", "property": "band gap", "method": {"name": "HSE06, without phonons or spin–orbit coupling, but for the values that name the coupling", "program": "dft"}, "notes": ["HSE06's band edges were sought on its k-mesh, at points where the ground state's bands lie at or near their edges, and where its own levels pointed to a narrower gap. So a place that symmetry doesn't fix is usually taken from those bands, and is only rough.", "The change that spin–orbit coupling makes to the gap is from HSE06 made self-consistent with it.", "Coordinates of k are in the reciprocal axes of the conventional cell."], "structure": {"cell": {"a": 7.226, "b": 7.263, "c": 10.255}, "sites": [["Y", "4a", 0, 0, 0], ["Y", "4c", 0.25, 0.25, 0.25], ["Ti", "4b", 0, 0, 0.5], ["Sn", "4d", 0.25, 0.25, 0.75], ["O", "4e", 0, 0.25, 0.1265], ["O", "4e", 0, 0.25, 0.4303], ["O", "4e", 0, 0.25, 0.8435], ["O", "16j", 0.2039, 0.0354, 0.6246]], "relaxed_in": "r²SCAN", "starting_structure": "a calculated one from the Materials Project"}, "values": {"band_gap_eV": 4.62, "gap_type": "indirect", "valence_top_at": "zone-boundary point k = (0, 0, 1)", "conduction_bottom_at": "Γ", "least_direct_gap_eV": 4.83, "least_direct_gap_at": "near k = (0, 0, 0.45)", "band_gap_with_spin_orbit_eV": 4.61, "least_direct_gap_with_spin_orbit_eV": 4.83}, "ground_state": {"method": "r²SCAN", "program": "dft", "energy_above_hull_meV_per_atom": 10, "band_gap_eV": 3.39, "band_gap_with_spin_orbit_eV": 3.39, "magnetic_order": "none"}, "notes_on_the_results": {"on_the_method": {"known_error": "In our tests on 35 oxides of early transition metals to which it gave over 4 eV, HSE06's gap was always wider than the measured one, mostly an edge of absorption, by 1.0 eV on average."}}, "run_times": {"this_property": ["HSE06 single point with band energies, 2 runs (22 atoms): 19 s (16 k-points, bands at 1 k-point) and 32 s (3×3×3 k-mesh, bands at 7 k-points) on 16 vCPUs (AMD EPYC).", "HSE06+SOC single point with band energies (22 atoms, 16 k-points, bands at 1 k-point): 90 s on 32 vCPUs (AMD EPYC).", "Together these used 62 vCPU-minutes."]}}